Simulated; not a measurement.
{"formula": "Ti2Ni5Rh", "space_group": "Pbam", "property": "orbital make-up of the electronic states", "method": {"name": "r²SCAN, with Löwdin's projections of the states", "program": "our DFT code", "known_error": "In our tests on 61 crystals, our DFT code and VASP agreed within 0.05 eV on a centre and 1 point on a share nine times in ten, but another choice of orbitals often changes a share by 10 to 60% of itself, and typically moves a centre by 0.1 eV, or by 0.3 for an early metal's d and 0.7 for a metal's p."}, "notes": ["Our DFT code projects the states on free atoms' orbitals, made orthogonal by Löwdin's method, and our own script averages over energy, so counts and shares are approximate.", "A shell's centre is the mean energy of the middle 80% of its filled states, over all its element's atoms, and its marks are the means around their 10% and 90% points. Its count includes its share of the bonds, so a formally empty shell has one too.", "Energies are from the Fermi level, and states are counted down to −12 eV, or −17 for Ti 3d. A shell may have gaps between its marks, so its centre is a mean and needn't be a level. Weight in a distant band can pull a mark far out, and the centre too.", "Densities of states are of both spins, and are converged to about 5%, except beside narrow peaks and in dips. Those at the Fermi level are averaged over about 0.1 eV, so beside a steep edge they take in its tail.", "The rest of the states lies in shells that aren't named, such as most elements' outer s, or in no orbital, as between the atoms. Most metals' empty p shells aren't projected on, so their neighbours' counts and shares take in part of that weight."], "caution": "The crystal's structure or ground state is in some doubt; see the notes after the results.", "structure": {"cell": {"a": 5.147, "b": 10.272, "c": 3.587}, "sites": [["Ti", "4g", 0.2477, 0.3741, 0], ["Ni", "2b", 0, 0, 0.5], ["Ni", "4g", 0.2384, 0.1294, 0], ["Ni", "4h", 0.0103, 0.7528, 0.5], ["Rh", "2d", 0, 0.5, 0.5]], "relaxed_in": "r²SCAN", "starting_structure": "a calculated one from the Alexandria database"}, "values": {"filled_shells": {"Ti 3d": {"electrons_per_atom": 2.9, "centre_eV": -2.73, "lower_mark_eV": -4.8, "upper_mark_eV": -0.8}, "Ni 3d": {"electrons_per_atom": 8.8, "centre_eV": -2.05, "lower_mark_eV": -3.8, "upper_mark_eV": -0.7}, "Rh 4d": {"electrons_per_atom": 8.4, "centre_eV": -3.19, "lower_mark_eV": -4.9, "upper_mark_eV": -0.9}}, "states_at_the_fermi_level_per_eV_per_atom": 0.52, "mean_states_per_eV_per_atom_in_ranges_from_the_fermi_level": {"−1.5 to 0 eV": 1.57, "−0.3 to 0 eV": 0.79, "0 to 0.3 eV": 0.3, "0 to 1.5 eV": 0.81}, "shares_at_the_fermi_level_percent": {"Ni 3d": 76, "Rh 4d": 11, "Ti 3d": 6, "the rest": 7}, "states_at_the_fermi_level_per_eV_per_atom_of_its_element": {"Ti 3d": 0.14, "Ni 3d": 0.64, "Rh 4d": 0.45}}, "ground_state": {"method": "r²SCAN", "program": "our DFT code", "energy_above_hull_meV_per_atom": 5, "magnetic_order": "ferromagnetic", "kind_of_order_is_decided_in_this_method": false}, "notes_on_the_results": {"notes": ["Within 1.5 eV of the Fermi level the density of states, per eV and atom and averaged over about 0.1 eV, is highest (2.50) at the lower end of that range. Within 1.5 eV of the Fermi level it is lowest (0.051) at +0.45 eV.", "The remaining notes are on the crystal's structure and ground state.", "The magnetic order is undecided, since the lowest states are too close to rank with confidence. DFT often gives a metal weak moments that the real one lacks, so this one's may not be real."]}, "run_times": {"this_property": ["Our DFT code, r²SCAN single point with density of states (16 atoms, 280 k-points, 1,638-point k-mesh for the density of states, spin-polarised): 2.0 min on 16 vCPUs (AMD EPYC)."]}}